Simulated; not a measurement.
{"formula": "Sc2BiSe", "space_group": "R3m", "property": "plasma frequency and Fermi velocity", "method": {"name": "r²SCAN", "program": "The DFT code and BoltzTraP2 26.3.1", "known_error": "In our tests on 28 metals, its plasma frequencies missed the measured ones by 13% in the median and were mostly too high, most of all in the magnets Fe and FeSn, at 1.7 and 2.6 times the measured."}, "notes": ["BoltzTraP2 interpolated the bands from 266 irreducible k-points. The sums over the Fermi surface are at 300 K, without spin–orbit coupling. The plasma frequency is Drude's, unscreened. All electrons are taken to have one mean free path λ, which isn't calculated. Correlations that make electrons heavier are left out."], "values": {"plasma_frequency_eV": 2.78, "rms_fermi_velocity_1e5_m_per_s": 3.45, "resistivity_times_mean_free_path_1e-16_ohm_m2": 22.3, "lowest_plasma_frequency_eV": 1.76, "highest_plasma_frequency_eV": 3.17, "resistivity_times_mean_free_path_along_best_axis_1e-16_ohm_m2": 17.6, "resistivity_times_mean_free_path_along_worst_axis_1e-16_ohm_m2": 48.0}, "structure": {"cell": {"a": 3.962, "c": 20.939}, "sites": [["Sc", "3a", 0, 0, 0], ["Sc", "3a", 0, 0, 0.1839], ["Bi", "3a", 0, 0, 0.4247], ["Se", "3a", 0, 0, 0.5952]], "relaxed_in": "r²SCAN", "starting_structure": "a calculated one from the Alexandria database"}, "ground_state": {"method": "r²SCAN", "program": "dft", "energy_above_hull_meV_per_atom": 104, "magnetic_order": "none"}, "notes_on_the_results": {"notes": ["The plasma frequency is 3.17 eV in the ab plane and 1.76 along c, with a root mean square of 2.78. On their own k-mesh, these sums have 0.59 states per eV and atom at the Fermi level.", "The resistivity times λ is 17.6 × 10⁻¹⁶ Ω m² in the ab plane and 48.0 along c, with a harmonic mean of 22.3."]}, "run_times": {"this_property": ["r²SCAN single point with band energies, 3 runs (4 atoms, 500 k-points): from 12 s (bands at 98 k-points) to 18 s (bands at 320 k-points) on 4 vCPUs (AMD EPYC), summing to 48 s.", "BoltzTraP2, band interpolation and Boltzmann transport, 2 runs (4 atoms, 3 bands): 4 s (98 irreducible k-points) and 4 s (266 irreducible k-points) on 4 vCPUs (AMD EPYC).", "Together these used 3.7 vCPU-minutes."]}}